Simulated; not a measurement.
{"formula": "CaSc2HfS6", "space_group": "R3", "property": "infrared spectrum", "method": {"name": "r²SCAN, from the harmonic vibrations at Γ and the Born charges", "program": "dft", "known_error": "In our tests of r²SCAN on 200 measured infrared and Raman lines of 41 crystals, half of the frequencies were within 1.6% and nine in ten within 7%, soft ones worst, but no intensity was compared with a measurement."}, "notes": ["By symmetry, the optical modes are 9A + 9E, seen in both Raman and infrared spectra.", "Only a few kinds of bond are examined in naming a mode's motion, so it may also stretch others.", "The lines are at their harmonic, transverse frequencies. Stability away from Γ wasn't calculated. Intensities are areas, averaged over directions and for a mole of the formula as it's written. A relative one has the largest as 100. Brackets give the direction of the field that is absorbed. Only the main shares of the kinetic energy are given.", "The values leave out spin–orbit coupling.", "The remaining notes are on the crystal's structure and ground state.", "The gap in r²SCAN is typically 20 to 30% too narrow, by our tests."], "values": {"infrared_active_lines": 18, "strongest_line_cm-1": 267, "its_intensity_km_per_mol": 2463, "total_intensity_km_per_mol": 8021, "highest_polar_longitudinal_frequency_cm-1": 389, "lines": [{"frequency_cm-1": 96, "symmetry": "A (∥ c)", "relative_intensity": 0, "raman_active": true, "kinetic_energy": "Hf 35%, S 24%, Sc 22%"}, {"frequency_cm-1": 112, "symmetry": "E (⊥ c)", "relative_intensity": 3, "raman_active": true, "kinetic_energy": "Hf 48%, S 24%, Sc 21%"}, {"frequency_cm-1": 136, "symmetry": "A (∥ c)", "relative_intensity": 6, "raman_active": true, "kinetic_energy": "S 44%, Ca 26%, Hf 16%"}, {"frequency_cm-1": 138, "symmetry": "E (⊥ c)", "relative_intensity": 3, "raman_active": true, "kinetic_energy": "S 78%"}, {"frequency_cm-1": 157, "symmetry": "E (⊥ c)", "relative_intensity": 16, "raman_active": true, "kinetic_energy": "S 42%, Sc 42%, Ca 15%"}, {"frequency_cm-1": 167, "symmetry": "A (∥ c)", "relative_intensity": 20, "raman_active": true, "kinetic_energy": "S 65%, Sc 35%"}, {"frequency_cm-1": 193, "symmetry": "E (⊥ c)", "relative_intensity": 37, "raman_active": true, "kinetic_energy": "S 62%, Ca 28%"}, {"frequency_cm-1": 199, "symmetry": "A (∥ c)", "relative_intensity": 7, "raman_active": true, "kinetic_energy": "S 65%, Ca 20%"}, {"frequency_cm-1": 234, "symmetry": "E (⊥ c)", "relative_intensity": 13, "raman_active": true, "kinetic_energy": "S 80%", "motion": "stretches Sc–S"}, {"frequency_cm-1": 239, "symmetry": "A (∥ c)", "relative_intensity": 56, "raman_active": true, "kinetic_energy": "S 54%, Sc 26%, Ca 19%", "motion": "stretches Sc–S"}, {"frequency_cm-1": 241, "symmetry": "E (⊥ c)", "relative_intensity": 38, "raman_active": true, "kinetic_energy": "Sc 47%, S 34%", "motion": "stretches Sc–S"}, {"frequency_cm-1": 267, "symmetry": "E (⊥ c)", "relative_intensity": 100, "raman_active": true, "kinetic_energy": "S 60%, Sc 35%", "motion": "stretches Sc–S"}, {"frequency_cm-1": 267, "symmetry": "A (∥ c)", "relative_intensity": 0, "raman_active": true, "kinetic_energy": "S 86%", "motion": "stretches Sc–S"}, {"frequency_cm-1": 285, "symmetry": "E (⊥ c)", "relative_intensity": 4, "raman_active": true, "kinetic_energy": "S 95%", "motion": "stretches Hf–S and Sc–S"}, {"frequency_cm-1": 287, "symmetry": "A (∥ c)", "relative_intensity": 15, "raman_active": true, "kinetic_energy": "Sc 61%, S 28%", "motion": "stretches Sc–S"}, {"frequency_cm-1": 318, "symmetry": "E (⊥ c)", "relative_intensity": 2, "raman_active": true, "kinetic_energy": "S 86%", "motion": "stretches Sc–S"}, {"frequency_cm-1": 344, "symmetry": "A (∥ c)", "relative_intensity": 4, "raman_active": true, "kinetic_energy": "S 98%", "motion": "stretches Hf–S"}, {"frequency_cm-1": 355, "symmetry": "A (∥ c)", "relative_intensity": 0, "raman_active": true, "kinetic_energy": "S 98%", "motion": "stretches Sc–S"}]}, "structure": {"cell": {"a": 6.575, "c": 17.836}, "sites": [["Ca", "3a", 0, 0, 0], ["Sc", "3a", 0, 0, 0.1994], ["Sc", "3a", 0, 0, 0.7048], ["Hf", "3a", 0, 0, 0.5121], ["S", "9b", 0.0023, 0.3217, 0.1106], ["S", "9b", 0.0606, 0.7066, 0.2738]], "relaxed_in": "r²SCAN", "starting_structure": "a calculated one from the Alexandria database"}, "ground_state": {"method": "r²SCAN", "program": "dft", "energy_above_hull_meV_per_atom": 53, "magnetic_order": "none"}, "notes_on_the_results": {"notes": ["The Born charges, as means over directions and each element's atoms, are 2.62 for Ca, 4.27 for Sc, 5.19 for Hf and −2.72 for S. A line's dipole needn't follow from the mean Born charges, since their principal values run from 3.17 to 5.39 for Sc and from −4.17 to −1.31 for S."]}, "run_times": {"this_property": ["r²SCAN DFPT Γ-point phonons, permittivity and Born charges with their ground state (10 atoms, 4×4×4 k-mesh, further k-points of its own for the field's response): 42 s on 16 vCPUs (Intel Xeon)."]}}